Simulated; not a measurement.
{"step": "SiOH* → OH* + Si*", "face": "tetragonal MoSi₂(112)", "about": "Part of a network of reactions for the thermal atomic layer deposition of MoSi2 on itself. The slab was cut from the crystal at rev-vdW-DF2's lattice (a = 3.215, c = 7.867 Å), and is 8.3 Å thick, with its lowest 57% of atoms held and Si outermost. In rev-vdW-DF2 it had the lowest surface energy of 19 endings of 9 low-index faces that aren't polar, each in its smallest cell, at chemical potentials midway between those of the film's equilibria with its two neighbouring solids. In rev-vdW-DF2's tests of this slab with Cl, CO and an adatom, a finer k-mesh than the energies' moved an energy of adsorption by up to 0.02 eV (1.8%), a wider cell (where the site was the same) by 0.03 eV (2.3%), and more held layers by 0.09 eV (7.4%), where the percentages are of those energies' mean size. Its outer atoms shift off their symmetric places, in patterns that lie within 0.02 eV a cell of one another. The film is taken to be this form of the crystal, though it may grow in another, or be amorphous.", "method": "Plane-wave PAW DFT in our DFT code. rev-vdW-DF2 made the structures and vibrations, from starts that learned potentials proposed, and r²SCAN+rVV10, optB88-vdW and RPBE are single points on those structures. optB88-vdW is close kin to rev-vdW-DF2, so their agreement shows little, and RPBE has no dispersion, so it binds large fragments too weakly. A star marks what is adsorbed. Each fragment is alone in its cell on a clean face, where a film that grows is crowded and rough. Energies are electronic, with no zero-point energy unless they say so. The slab is Mo24Si60, with its lowest 48 atoms held, in a cell of 1.24 nm² by 25 Å, with a dipole correction. Its k-mesh is 2×2 shifted for structures and 3×3 for energies, which are extrapolated from a Gaussian smearing of 0.2 eV. Each energy had a search for lower electronic states. rev-vdW-DF2's also tested for a magnet, and the other methods have spin only where it found one. Wavenumbers are with the slab held still, so by the reduced mass the stretch of a bond to one of its atoms is too low, by up to about half where that atom is much the lighter. Reactants and products are each at their lowest found, and apart, from runs that aren't among those timed here. Atoms count as bonded within 1.22 times the sum of their covalent radii plus 0.1 Å, and hollows of different stacking aren't told apart.", "search": "The learned potential PET-MAD began 18 scans and 40 guesses with the bonds half made, and refined the lowest, which it also tried at 24 other places. Another learned potential climbed from 32 copies of the lowest tops. DFT tried 3 of the lowest paths, and a lower one may exist. Moves between sites and conformers are taken to be faster than the step. One calculator jumped between all these structures, which is the likely cause of any warning on its trajectory's energy.", "known_errors": ["Against 15 barriers of small molecules on Ru, Rh, Ir and NiAl, derived from measurements (three are those of functionals that match molecular beams, one of them RPBE), the mean absolute error was 0.41 eV (46% of the mean size) in rev-vdW-DF2, 0.50 (55%) in r²SCAN+rVV10, 0.35 (39%) in optB88-vdW and 0.16 (18%) in RPBE. On average rev-vdW-DF2 put the 7 from the gas 0.56 eV (77%) too low, the 5 splittings on the surface 0.29 eV (31%) too low and the 3 recombinations 0.28 eV (22%) too high. In rev-vdW-DF2, 29 differences between them of over 0.2 eV (0.87 on average) were 58% off, and 86% had the right sign. So rev-vdW-DF2 missed our pass mark (0.2 eV and 25%, with differences under 50% off and 85% right in sign). RPBE met it. Trends between faces are barely tested. No measured case had a halogen, a precursor or a large ligand, or was on Mo or a silicide.", "A random 162 steps were searched again on PET-MAD alone, about three times as hard and from another seed. In rev-vdW-DF2 its top was over 0.1 eV lower (about 14% of a typical barrier) in 24, and that much higher in 11. Only 10 of the lower ones were converged saddles that lead to the products, and those were at most 0.5 eV lower.", "As a test of the program alone, VASP made r²SCAN+rVV10 single points on the same structures for 1099 steps of smaller fragments without spin. Its barriers differed from our DFT code's by a mean 0.004 eV (0.6% of their mean size), and by at most 0.03."], "outcome": "The top is a saddle that was converged on DFT's forces, with a negative curvature along its mode. DFT relaxations from its two sides gave the structures before and after it. Those could stop at 0.05 eV/Å, so either may be a shelf and no true minimum.", "top_above_the_reactants_eV": {"rev-vdW-DF2": 0.61, "r²SCAN+rVV10": 0.81, "optB88-vdW": 0.6, "RPBE": 0.65, "range": "0.21 eV, 31% of their mean size (0.21 eV without RPBE)"}, "reaction_energy_eV": {"rev-vdW-DF2": -0.56, "r²SCAN+rVV10": -0.49, "optB88-vdW": -0.58, "RPBE": -0.59, "range": "0.10 eV, 18% of their mean size (0.09 eV without RPBE)", "signs": "agree"}, "rates": {"about": "By transition-state theory, at kT/h over the highest in free energy of the top and the two sides, with no tunnelling, diffusion or count of equivalent paths. Where two fragments meet, a constant is per site, and is to be multiplied by both coverages. The adsorbate's atoms vibrate harmonically on a rigid slab, with imaginary modes and those under 50 cm⁻¹ raised to that, which understates the entropy of what is loosely bound.", "°C": [200, 300, 400], "forward": {"rev-vdW-DF2_zero_point_change_to_the_top_eV": -0.01, "rev-vdW-DF2_prefactor_over_the_top_at_300_°C_per_s": "2.4e+12", "log10_rate_constant_per_s": {"rev-vdW-DF2": [6.0, 7.1, 7.9], "r²SCAN+rVV10": [3.8, 5.3, 6.4], "optB88-vdW": [6.1, 7.2, 8.0], "RPBE": [5.5, 6.7, 7.6], "range": [2.3, 1.9, 1.6], "range_without_RPBE": [2.3, 1.9, 1.6]}}, "backward": {"rev-vdW-DF2_zero_point_change_to_the_top_eV": -0.01, "rev-vdW-DF2_prefactor_over_the_top_at_300_°C_per_s": "2.4e+12", "log10_rate_constant_per_s": {"rev-vdW-DF2": [0.0, 2.2, 3.7], "r²SCAN+rVV10": [-1.5, 0.9, 2.6], "optB88-vdW": [-0.1, 2.1, 3.6], "RPBE": [-0.9, 1.4, 3.1], "range": [1.5, 1.3, 1.1], "range_without_RPBE": [1.5, 1.3, 1.1]}}}, "in_rev-vdW-DF2": {"apart": {"SiOH*": "Si to 1 Mo and 4 Si", "OH*": "O to 1 Si", "Si*": "Si to 1 Mo and 4 Si"}, "along_the_path": {"before": {"eV_against_the_top_on_the_structures_mesh": -0.59, "parting_O1–Si3_Å": 1.66, "bonded": "Si to 1 Mo and 4 Si"}, "top": {"eV_against_the_top_on_the_structures_mesh": 0.0, "parting_O1–Si3_Å": 1.77, "bonded": "Si to 1 Mo and 4 Si"}, "after": {"eV_against_the_top_on_the_structures_mesh": -1.13, "parting_O1–Si3_Å": 3.38, "bonded": "O to 1 Si; Si to 1 Mo and 4 Si"}}, "at_the_top": {"bonds_to_the_slab_Å": {"Si3–Si(s)": [2.46, 2.49, 2.56, 2.58], "Si3–Mo(s)": [3.17]}, "own_bonds_Å": {"O1–H2": 0.98, "O1–Si3": 1.77}, "bader_charge_e": -0.19, "bader_charges_e": {"O1": -1.36, "H2": 0.56, "Si3": 0.61}, "work_function_eV": {"clean": 4.58, "with_it": 4.34}, "d_band_centre_of_the_bonded_atoms_when_clean_eV": -0.28, "largest_move_of_a_slab_atom_Å": 0.37, "wavenumbers_cm-1": "159i 132 159 188 264 452 569 830 3593", "structure_Å": "O1 0.00 0.00 1.80; H2 0.78 0.24 2.34; Si3 -0.58 1.34 0.80; Si(s) -0.37 1.27 -1.75; Mo(s) -1.18 3.72 -1.21; Si(s) -2.02 -0.37 -0.50; Si(s) 1.14 2.75 -0.24; Si(s) -2.82 2.23 0.15"}}, "doubts": ["Some of these results are doubtful; see the notes after them."], "notes_on_the_results": {"doubts": ["SiOH* moves distant atoms of the slab by up to 0.43 Å, so its energy may include a change of the face itself."]}, "run_times": ["a search for a fragment's poses with the learned potential PET-MAD (87 atoms): 268 s on 16 vCPUs (AMD EPYC).", "a search for a step's saddles with the learned potential PET-MAD (87 atoms): 1,214 s on 16 vCPUs (AMD EPYC).", "rev-vdW-DF2 search for a saddle and its ends in our DFT code, with the learned potential PET-MAD choosing the steps (87 atoms): 1,233 s on 16 vCPUs (AMD EPYC).", "rev-vdW-DF2 relaxation of a slab in our DFT code (84 atoms): 23 s on 16 vCPUs (AMD EPYC).", "rev-vdW-DF2 single point on a slab in our DFT code, with a search for lower electronic states, 3 runs (84 to 87 atoms): 16 to 291 s each on 16 vCPUs (AMD EPYC).", "r²SCAN+rVV10 single point on a slab in our DFT code, with a search for lower electronic states, 2 runs (84 to 87 atoms): 92 to 154 s each on 16 vCPUs (AMD EPYC).", "optB88-vdW single point on a slab in our DFT code, with a search for lower electronic states, 2 runs (84 to 87 atoms): 29 to 62 s each on 16 vCPUs (AMD EPYC).", "RPBE single point on a slab in our DFT code, with a search for lower electronic states, 2 runs (84 to 87 atoms): 41 s each on 16 vCPUs (AMD EPYC).", "searches for saddles and their ends with a learned potential, and not DFT (87 atoms): 16 s on one shared H100.", "rev-vdW-DF2 force constants of an adsorbate by finite differences in our DFT code (87 atoms): 280 s on 16 vCPUs (AMD EPYC)."]}